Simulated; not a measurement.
{"formula": "K2Cr4O13", "space_group": "Pc", "property": "electric field gradients and quadrupole couplings", "method": {"name": "r²SCAN", "program": "dft", "known_error": "In our tests on 74 crystals, 83 quadrupole couplings of various elements lay typically 10% from the measured ones, and within 25% four times in five, though small ones can be far off."}, "notes": ["The gradients are for atoms at rest. Vzz is the tensor's principal value of largest size. A coupling is the size of eQVzz/h, for the isotope's tabulated quadrupole moment Q (Stone, IAEA, INDC(NDS)-0833, 2021). A site's number counts its element's sites in the structure's order.", "The remaining notes are on the crystal's structure and ground state.", "The gap in r²SCAN is typically 20 to 30% too narrow, by our tests."], "caution": "Some of these results are doubtful; see the notes after them.", "values": {"sites": {"K1": {"Vzz_1e21_V_per_m2": 1.46, "asymmetry": 0.16, "Vzz_axis": "at 56° to its shortest bond (to O)", "isotope": "39K", "quadrupole_coupling_size_MHz": 2.13, "highest_NQR_line_MHz": 1.07}, "K2": {"Vzz_1e21_V_per_m2": -1.21, "asymmetry": 0.83, "Vzz_axis": "at 19° to its shortest bond (to O)", "isotope": "39K", "quadrupole_coupling_size_MHz": 1.77, "highest_NQR_line_MHz": 0.981}, "Cr1": {"Vzz_1e21_V_per_m2": 4.51, "asymmetry": 0.35, "isotope": "53Cr", "quadrupole_coupling_size_MHz": 16.3, "highest_NQR_line_MHz": 8.34}, "Cr2": {"Vzz_1e21_V_per_m2": 3.22, "asymmetry": 0.74, "isotope": "53Cr", "quadrupole_coupling_size_MHz": 11.7, "highest_NQR_line_MHz": 6.35}, "Cr3": {"Vzz_1e21_V_per_m2": -2.68, "asymmetry": 0.32, "isotope": "53Cr", "quadrupole_coupling_size_MHz": 9.71, "highest_NQR_line_MHz": 4.94}, "Cr4": {"Vzz_1e21_V_per_m2": 4.24, "asymmetry": 0.42, "isotope": "53Cr", "quadrupole_coupling_size_MHz": 15.4, "highest_NQR_line_MHz": 7.92}, "O1": {"Vzz_1e21_V_per_m2": -5.56, "asymmetry": 0.71, "isotope": "17O", "quadrupole_coupling_size_MHz": 3.44, "highest_NQR_line_MHz": 0.954}, "O2": {"Vzz_1e21_V_per_m2": -5.38, "asymmetry": 0.75, "isotope": "17O", "quadrupole_coupling_size_MHz": 3.33, "highest_NQR_line_MHz": 0.919}, "O3": {"Vzz_1e21_V_per_m2": -5.2, "asymmetry": 0.78, "isotope": "17O", "quadrupole_coupling_size_MHz": 3.22, "highest_NQR_line_MHz": 0.883}, "O4": {"Vzz_1e21_V_per_m2": -5.21, "asymmetry": 0.87, "isotope": "17O", "quadrupole_coupling_size_MHz": 3.22, "highest_NQR_line_MHz": 0.871}, "O5": {"Vzz_1e21_V_per_m2": 4.99, "asymmetry": 0.22, "isotope": "17O", "quadrupole_coupling_size_MHz": 3.09, "highest_NQR_line_MHz": 0.918}, "O6": {"Vzz_1e21_V_per_m2": -5.16, "asymmetry": 0.39, "isotope": "17O", "quadrupole_coupling_size_MHz": 3.19, "highest_NQR_line_MHz": 0.931}, "O7": {"Vzz_1e21_V_per_m2": -5.6, "asymmetry": 0.59, "isotope": "17O", "quadrupole_coupling_size_MHz": 3.47, "highest_NQR_line_MHz": 0.981}, "O8": {"Vzz_1e21_V_per_m2": -5.07, "asymmetry": 0.59, "isotope": "17O", "quadrupole_coupling_size_MHz": 3.14, "highest_NQR_line_MHz": 0.888}, "O9": {"Vzz_1e21_V_per_m2": 5.93, "asymmetry": 0.11, "isotope": "17O", "quadrupole_coupling_size_MHz": 3.67, "highest_NQR_line_MHz": 1.1}, "O10": {"Vzz_1e21_V_per_m2": -5.1, "asymmetry": 0.11, "isotope": "17O", "quadrupole_coupling_size_MHz": 3.16, "highest_NQR_line_MHz": 0.946}, "O11": {"Vzz_1e21_V_per_m2": 6.23, "asymmetry": 0.8, "isotope": "17O", "quadrupole_coupling_size_MHz": 3.85, "highest_NQR_line_MHz": 1.05}, "O12": {"Vzz_1e21_V_per_m2": -5.0, "asymmetry": 0.74, "isotope": "17O", "quadrupole_coupling_size_MHz": 3.1, "highest_NQR_line_MHz": 0.855}, "O13": {"Vzz_1e21_V_per_m2": -5.3, "asymmetry": 0.8, "isotope": "17O", "quadrupole_coupling_size_MHz": 3.28, "highest_NQR_line_MHz": 0.897}}}, "structure": {"cell": {"a": 8.648, "b": 7.507, "c": 9.29, "beta": 93.08}, "sites": [["K", "2a", 0, 0.0967, 0], ["K", "2a", 0.2545, 0.3991, 0.6345], ["Cr", "2a", 0.2888, 0.0671, 0.2767], ["Cr", "2a", 0.6168, 0.3927, 0.9928], ["Cr", "2a", 0.6351, 0.072, 0.232], ["Cr", "2a", 0.9438, 0.4296, 0.3686], ["O", "2a", 0.0912, 0.4401, 0.8872], ["O", "2a", 0.1481, 0.0683, 0.7414], ["O", "2a", 0.2729, 0.238, 0.1739], ["O", "2a", 0.2923, 0.1225, 0.4427], ["O", "2a", 0.467, 0.0479, 0.74], ["O", "2a", 0.4649, 0.3981, 0.8913], ["O", "2a", 0.5982, 0.4704, 0.6179], ["O", "2a", 0.6375, 0.2159, 0.3544], ["O", "2a", 0.6393, 0.1753, 0.0636], ["O", "2a", 0.7793, 0.0558, 0.7544], ["O", "2a", 0.7763, 0.4345, 0.8991], ["O", "2a", 0.9295, 0.3511, 0.208], ["O", "2a", 0.9626, 0.2727, 0.4841]], "relaxed_in": "r²SCAN", "starting_structure": "a measured one from the Crystallography Open Database"}, "ground_state": {"method": "r²SCAN", "program": "dft", "energy_above_hull_meV_per_atom": 22, "magnetic_order": "none"}, "notes_on_the_results": {"notes": ["Where the asymmetry is near 1, Vzz's sign and axis say little."]}, "run_times": {"this_property": ["r²SCAN single point with electric field gradients (38 atoms, 75 k-points): 45 s on 16 vCPUs (AMD EPYC)."]}}